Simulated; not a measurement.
{"fragment": "MoBr4", "formula": "MoBr4", "face": "Mo(321)", "about": "Part of a network of reactions for the thermal atomic layer deposition of Mo on itself. The slab was cut from the crystal at rev-vdW-DF2's lattice (a = 3.149 Å), and is 8.2 Å thick, with its lowest 45% of atoms held. It has narrow (110) terraces, between close-packed steps. In rev-vdW-DF2's tests of this slab with Cl, CO and an adatom, a finer k-mesh than the energies' moved an energy of adsorption by up to 0.02 eV (0.9%), a wider cell (where the site was the same) by 0.010 eV (0.5%), and more held layers by 0.007 eV (0.4%), where the percentages are of those energies' mean size.", "method": "Plane-wave PAW DFT. rev-vdW-DF2 made the structures and vibrations, from starts that learned potentials proposed, and r²SCAN+rVV10, optB88-vdW and RPBE are single points on those structures. optB88-vdW is close kin to rev-vdW-DF2, so their agreement shows little, and RPBE has no dispersion, so it binds large fragments too weakly. A star marks what is adsorbed. Each fragment is alone in its cell on a clean face, where a film that grows is crowded and rough. Energies are electronic, with no zero-point energy unless they say so. The slab is Mo66, with its lowest 30 atoms held, in a cell of 1.11 nm² by 25 Å, with a dipole correction. Its k-mesh is 2×2 shifted for structures and 3×3 for energies, which are extrapolated from a Gaussian smearing of 0.2 eV. Each energy had a search for lower electronic states. rev-vdW-DF2's also tested for a magnet, and the other methods have spin only where it found one. Free molecules and solids were relaxed in rev-vdW-DF2 too, in cells and meshes of their own, and each method has one cutoff for them and the slab. Atoms count as bonded within 1.22 times the sum of their covalent radii plus 0.1 Å, and hollows of different stacking aren't told apart. Wavenumbers are with the slab held still, so by the reduced mass the stretch of a bond to one of its atoms is too low, by up to about half where that atom is much the lighter.", "search": "The learned potential PET-MAD relaxed 112 starts, which were made by bringing the free molecule down onto the face, and as that could put its centre on the slab, 72 more that were docked. It then tried 96 changes to the lowest. Another learned potential relaxed 144 more starts. DFT relaxed 3 of the proposed structures.", "known_errors": ["Against 9 binding energies of H, O and small molecules on Ru, Rh and Ir, derived from measurements, the mean absolute error was 0.33 eV (29% of the mean size) in rev-vdW-DF2, 0.49 (43%) in r²SCAN+rVV10, 0.33 (29%) in optB88-vdW and 0.29 (25%) in RPBE. In rev-vdW-DF2, all of them were too strong. RPBE's error is mostly that of NH₃ and two alkanes, which it binds too weakly or not at all. In rev-vdW-DF2, 7 differences between them of over 0.2 eV (0.61 on average) were 25% off, and 100% had the right sign. So rev-vdW-DF2 missed our pass mark (0.2 eV and 25%, with differences under 50% off and 85% right in sign). Trends between faces are barely tested. No measured case had a halogen, a precursor or a large ligand, or was on Mo or a compound.", "In all 26 whole reactions that were checked against tabulated enthalpies (of metal halides, carbonyls and RuO₄), all four methods put the way from the gaseous precursor to the film too far uphill, by a mean 1.6 to 1.9 eV a molecule (47% to 57% of the mean size). Their spread doesn't show this error, and how it's shared among the steps is unknown.", "A random 75 early fragments were searched again, about three times as hard and from another seed. In rev-vdW-DF2 that found a state over 0.1 eV lower (3% of a mean formation energy) in 6 of them, by at most 0.8 eV. The larger ones among them had had about 50 to 65 starts on PET-MAD, where later ones have 112."], "first_starts_that_became_something_else_on_PET-MAD": {"MoBr2* + 2 Br*": 48, "MoBr* + 3 Br*": 35, "MoBr3* + Br*": 7, "Mo* + 4 Br*": 3}, "adsorption_energy_eV": {"reaction": "MoBr4(g) → MoBr4*", "unpaired_electrons_in_the_gas": 2, "rev-vdW-DF2": -6.58, "r²SCAN+rVV10": -6.9, "optB88-vdW": -6.47, "RPBE": -4.36, "range": "2.54 eV, 42% of their mean size (0.43 eV without RPBE)", "signs": "agree"}, "formation_energy_eV": {"reaction": "Mo(solid) + 4 HBr(g) → MoBr4* + 2 H2(g)", "rev-vdW-DF2": -7.41, "r²SCAN+rVV10": -8.13, "optB88-vdW": -7.63, "RPBE": -5.4, "range": "2.73 eV, 38% of their mean size (0.72 eV without RPBE)", "signs": "agree"}, "desorption": {"about": "Whole, by detailed balance with an ideal gas, assuming that every collision sticks with no barrier, on 15 sites a nm². It may react sooner. The adsorbate's atoms vibrate harmonically on a rigid slab, with imaginary modes and those under 50 cm⁻¹ raised to that, which understates the entropy of what is loosely bound.", "°C": [200, 300, 400], "rev-vdW-DF2_zero_point_change_on_adsorbing_eV": 0.01, "free_energy_of_adsorption_at_10_Pa_eV": {"rev-vdW-DF2": [-5.15, -4.86, -4.58], "r²SCAN+rVV10": [-5.46, -5.18, -4.9], "optB88-vdW": [-5.03, -4.74, -4.46], "RPBE": [-2.92, -2.64, -2.35]}, "log10_rate_constant_per_s": {"rev-vdW-DF2": [-51.2, -39.2, -30.8], "r²SCAN+rVV10": [-54.6, -42.0, -33.1], "optB88-vdW": [-50.0, -38.2, -29.9], "RPBE": [-27.5, -19.6, -14.1], "range": [27.1, 22.4, 19.0], "range_without_RPBE": [4.6, 3.8, 3.2]}}, "in_rev-vdW-DF2": {"bonded": "Mo to 4 Mo; Br to 2 Mo (×3); Br to 3 Mo", "bonds_to_the_slab_Å": {"Mo1–Mo(s)": [2.44, 2.47, 3.15, 3.46], "Br2–Mo(s)": [2.75, 2.75], "Br3–Mo(s)": [2.66, 2.87], "Br4–Mo(s)": [2.76, 2.79, 2.97], "Br5–Mo(s)": [2.72, 2.77]}, "own_bonds_Å": {"Mo1–Br2": 2.75, "Mo1–Br3": 2.72, "Mo1–Br4": 2.83, "Mo1–Br5": 2.74}, "bader_charge_e": -1.54, "bader_charges_e": {"Mo1": 0.57, "Br2": -0.5, "Br3": -0.53, "Br4": -0.52, "Br5": -0.55}, "work_function_eV": {"clean": 4.45, "with_it": 4.35}, "d_band_centre_of_the_bonded_atoms_when_clean_eV": -0.18, "largest_move_of_a_slab_atom_Å": 0.11, "wavenumbers_cm-1": "33 46 57 74 80 82 91 103 124 126 126 137 161 170 189", "poses_and_their_eV_above_it_on_the_structures_mesh": [["Mo to 4 Mo; Br to 2 Mo (×3); Br to 3 Mo", 0.0], ["Mo to 3 Mo; Br to 2 Mo (×3); Br to 1 Mo", 0.26]], "structure_Å": "Mo1 0.00 0.00 1.29; Br2 -2.25 1.56 1.54; Br3 1.20 2.18 2.39; Br4 2.31 -1.59 1.71; Br5 -1.69 -2.04 2.02; Mo(s) -1.67 -1.23 -1.49; Mo(s) -0.74 1.19 -0.72; Mo(s) 1.31 -0.68 -0.69; Mo(s) 2.33 1.71 0.04; Mo(s) -2.66 3.11 -0.68; Mo(s) 0.35 3.64 0.06; Mo(s) 3.32 -2.57 -0.70; Mo(s) 4.28 -0.17 -0.01; Mo(s) -1.60 -3.90 0.03; Mo(s) -3.63 -2.02 0.05"}, "run_times": ["a search for a fragment's poses with the learned potential PET-MAD (71 atoms): 578 s on 16 vCPUs (AMD EPYC).", "relaxations with a learned potential, and not DFT (71 atoms): 24 s on one shared H100.", "rev-vdW-DF2 relaxation of a slab, 4 runs (66 to 71 atoms): 29 to 568 s each on 16 vCPUs (AMD EPYC, Intel Xeon).", "rev-vdW-DF2 single point on a slab, with a search for lower electronic states, 3 runs (66 to 71 atoms): 16 to 371 s each on 16 vCPUs (AMD EPYC).", "r²SCAN+rVV10 single point on a slab, with a search for lower electronic states, 2 runs (66 to 71 atoms): 117 to 164 s each on 16 vCPUs (AMD EPYC).", "optB88-vdW single point on a slab, with a search for lower electronic states, 2 runs (66 to 71 atoms): 36 to 67 s each on 16 vCPUs (AMD EPYC).", "RPBE single point on a slab, with a search for lower electronic states, 2 runs (66 to 71 atoms): 34 to 56 s each on 16 vCPUs (AMD EPYC).", "rev-vdW-DF2 force constants of an adsorbate by finite differences in the DFT code (71 atoms): 356 s on 16 vCPUs (AMD EPYC)."]}